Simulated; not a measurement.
{"formula": "Tl5CoCl8", "space_group": "I-4m2", "property": "Bader charges", "method": {"name": "r²SCAN+U+rVV10 (U = 2.3 eV on Co), with Bader's analysis of the density", "program": "our DFT code", "known_error": "In our tests on over 100 crystals, our DFT code's and VASP's mean charges of an element differed by 0.01 e in the median, and by about 0.3 e at most, in perchlorates, where our DFT code's match a calculation with all the electrons."}, "notes": ["Sites are numbered by element in the order of the structure's list, and are given only where an element's atoms differ by 0.05 e or more.", "A Bader charge is not an oxidation state: in a salt it's usually smaller, and in an alloy it also counts how the atoms share the space.", "Our own script averages the atoms' charges, and gives any maximum of the density on a bond between two like atoms of a non-metal or metalloid to those atoms.", "The values leave out spin–orbit coupling.", "The remaining notes are on the crystal's structure and ground state.", "In our tests on five chlorides and bromides, the gap in r²SCAN with a U was up to 1.5 eV too narrow.", "r²SCAN+U+rVV10 can choose the wrong magnetic order, or give one to a crystal that really has none.", "With a U, an order of the d orbitals can distort a crystal far more than it really does."], "values": {"mean_charges_e": {"Tl": 0.74, "Co": 1.38, "Cl": -0.63}, "charges_of_unlike_sites_e": {"Cl1": -0.68, "Cl2": -0.58}, "mean_basin_volumes_Å3": {"Tl": 33.3, "Co": 11.5, "Cl": 34.7}}, "structure": {"cell": {"a": 8.704, "c": 12.528}, "sites": [["Tl", "2a", 0, 0, 0], ["Tl", "8i", 0.2415, 0, 0.3773], ["Co", "2c", 0, 0.5, 0.25], ["Cl", "8i", 0.2802, 0, 0.1423], ["Cl", "8i", 0.3011, 0, 0.644]], "relaxed_in": "r²SCAN+U+rVV10 (U = 2.3 eV on Co)", "starting_structure": "a calculated one from the Alexandria database"}, "ground_state": {"method": "r²SCAN+U+rVV10", "program": "our DFT code", "energy_above_hull_meV_per_atom": 152, "magnetic_order": "antiferromagnetic"}, "notes_on_the_results": {"notes": ["The basins leave out 4% of the cell, where the density is under 0.001 electrons per bohr³.", "The remaining notes are on the crystal's structure and ground state.", "The crystal's relaxation began in space group F-43m with 14 atoms in the primitive cell, and didn't keep that symmetry."]}, "run_times": {"this_property": ["Our DFT code, r²SCAN+U+rVV10 single point with Bader charges (28 atoms, 54 k-points, spin-polarised): 91 s on 16 vCPUs (Intel Xeon)."]}}